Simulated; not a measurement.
{"formula": "NiC2O4", "space_group": "P2_1/c", "property": "orbital make-up of the electronic states", "method": {"name": "r²SCAN+U (U = 2.4 eV on Ni), with Löwdin's projections of the states", "program": "our DFT code", "known_error": "In our tests on eleven compounds of Cr to Ni, VASP's U, which acts on other orbitals than our DFT code's, gave the d states 1 to 9 points more of the valence edge, in one made the lowest empty state another band's, and moved the d states' centre up by up to 0.4 eV and the anion's p down by up to 0.6 in the five where those were compared, while another choice of orbitals often changes a share by 10 to 60% of itself."}, "notes": ["Our DFT code projects the states on free atoms' orbitals, made orthogonal by Löwdin's method, and our own script averages over energy, so counts and shares are approximate.", "A shell's centre is the mean energy of the middle 80% of its filled states, over all its element's atoms, and its marks are the means around their 10% and 90% points. Its count includes its share of the bonds, so a formally empty shell has one too.", "Energies are from the valence-band top, and states are counted down to −12 eV. A shell may have gaps between its marks, so its centre is a mean and needn't be a level. Weight in a distant band can pull a mark far out, and the centre too.", "The U lowers the filled states of the shell that it acts on and raises the empty ones, so these figures depend on its size.", "The shares of the highest filled and the lowest empty state are means over any states that are degenerate with them. Those within 0.3 eV can differ, since a flatter band nearby can outweigh that state.", "The rest of the states lies in shells that aren't named, such as most elements' outer s, or in no orbital, as between the atoms. Most metals' empty p shells aren't projected on, so their neighbours' counts and shares take in part of that weight.", "The remaining notes are on the crystal's structure and ground state.", "In our tests on oxides of divalent Mn or Ni, the gap in r²SCAN with a U was mostly too narrow, by up to 1.8 eV.", "r²SCAN+U can choose the wrong magnetic order, or give one to a crystal that really has none."], "caution": "Some of these results are doubtful; see the notes after them.", "structure": {"cell": {"a": 5.306, "b": 4.984, "c": 6.007, "beta": 119.98}, "sites": [["Ni", "2a", 0, 0, 0], ["C", "4e", 0.4547, 0.122, 0.91], ["O", "4e", 0.197, 0.2074, 0.8194], ["O", "4e", 0.3572, 0.7195, 0.6331]], "relaxed_in": "r²SCAN+U (U = 2.4 eV on Ni)", "starting_structure": "a calculated one from the Materials Project"}, "values": {"filled_shells": {"Ni 3d": {"electrons_per_atom": 8.2, "centre_eV": -2.42, "lower_mark_eV": -4.9, "upper_mark_eV": -0.8}, "C 2p": {"electrons_per_atom": 1.8, "centre_eV": -6.67, "lower_mark_eV": -11.1, "upper_mark_eV": -2.5}, "O 2p": {"electrons_per_atom": 4.7, "centre_eV": -3.77, "lower_mark_eV": -7.7, "upper_mark_eV": -0.8}}, "shares_within_0.3_eV_of_the_valence_band_top_percent": {"O 2p": 69, "Ni 3d": 22, "C 2p": 4, "the rest": 5}, "shares_within_0.3_eV_of_the_conduction_band_bottom_percent": {"Ni 3d": 39, "O 2p": 28, "C 2p": 28, "the rest": 5}, "shares_of_the_highest_filled_state_percent": {"O 2p": 70, "Ni 3d": 22, "C 2p": 4, "the rest": 4}, "shares_of_the_lowest_empty_state_percent": {"C 2p": 34, "O 2p": 32, "Ni 3d": 30, "the rest": 5}}, "ground_state": {"method": "r²SCAN+U", "program": "our DFT code", "energy_above_hull_meV_per_atom": 88, "magnetic_order": "antiferromagnetic"}, "notes_on_the_results": {"notes": ["What a shell has below the lowest energy that is counted, as in the 2s bands of N, O and F, is left out, so its count can be short. That limit may run through a band here, so the marks and centres of C 2p may depend on it."]}, "run_times": {"this_property": ["Our DFT code, r²SCAN+U single point with density of states (28 atoms, 75 k-points, 660-point k-mesh for the density of states, spin-polarised): 92 s on 16 vCPUs (AMD EPYC)."]}}